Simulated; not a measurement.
{"formula": "Ca3MgBr2Cl6", "space_group": "C2/m", "property": "electric field gradients and quadrupole couplings", "method": {"name": "r²SCAN+rVV10", "program": "dft", "known_error": "In our tests on 74 crystals, 83 quadrupole couplings of various elements lay typically 10% from the measured ones, and within 25% four times in five, though small ones can be far off."}, "notes": ["The gradients are for atoms at rest. Vzz is the tensor's principal value of largest size. A coupling is the size of eQVzz/h, for the isotope's tabulated quadrupole moment Q (Stone, IAEA, INDC(NDS)-0833, 2021). A site's number counts its element's sites in the structure's order.", "The remaining notes are on the crystal's structure and ground state.", "The gap of a halide in r²SCAN+rVV10 is typically 25 to 35% too narrow, by our tests."], "caution": "Some of these results are doubtful; see the notes after them.", "structure": {"cell": {"a": 13.63, "b": 7.831, "c": 6.094, "beta": 92.88}, "sites": [["Ca", "2a", 0, 0, 0], ["Ca", "4f", 0.25, 0.25, 0.5], ["Mg", "2d", 0, 0.5, 0.5], ["Br", "4i", 0.1817, 0, 0.7924], ["Cl", "4i", 0.3421, 0, 0.2788], ["Cl", "8j", 0.0728, 0.2621, 0.2673]], "relaxed_in": "r²SCAN+rVV10", "starting_structure": "a calculated one from the Alexandria database"}, "values": {"sites": {"Ca1": {"Vzz_1e21_V_per_m2": 0.75, "asymmetry": 0.15, "isotope": "43Ca", "quadrupole_coupling_size_MHz": 0.735, "highest_NQR_line_MHz": 0.157}, "Ca2": {"Vzz_1e21_V_per_m2": -1.27, "asymmetry": 0.82, "isotope": "43Ca", "quadrupole_coupling_size_MHz": 1.25, "highest_NQR_line_MHz": 0.248}, "Mg": {"Vzz_1e21_V_per_m2": -0.69, "asymmetry": 0.5, "isotope": "25Mg", "quadrupole_coupling_size_MHz": 3.34, "highest_NQR_line_MHz": 0.959}, "Br": {"Vzz_1e21_V_per_m2": 9.14, "asymmetry": 0.92, "isotope": "79Br", "quadrupole_coupling_size_MHz": 68.2, "highest_NQR_line_MHz": 38.6}, "Cl1": {"Vzz_1e21_V_per_m2": 3.57, "asymmetry": 0.26, "Vzz_axis": "at 24° to its shortest bond (to Mg)", "isotope": "35Cl", "quadrupole_coupling_size_MHz": 7.05, "highest_NQR_line_MHz": 3.56}, "Cl2": {"Vzz_1e21_V_per_m2": -6.14, "asymmetry": 0.79, "Vzz_axis": "at 82° to its shortest bond (to Mg)", "isotope": "35Cl", "quadrupole_coupling_size_MHz": 12.1, "highest_NQR_line_MHz": 6.67}}}, "ground_state": {"method": "r²SCAN+rVV10", "program": "dft", "energy_above_hull_meV_per_atom": 37, "magnetic_order": "none"}, "notes_on_the_results": {"notes": ["By Löwdin's projections, Cl1's p orbital along the axis of Vzz holds 1.85 electrons, and the two across it 1.87 each on average; Cl2's p orbital along the axis of Vzz holds 1.93 electrons, and the two across it 1.85 each on average. These counts move charge from anions to cations, so they compare only between sites with like neighbours, and to about 0.03 electron. In our tests an imbalance of under 0.2 electron followed the gradient poorly.", "Where the asymmetry is near 1, Vzz's sign and axis say little."]}, "run_times": {"this_property": ["r²SCAN+rVV10 single point with electric field gradients (12 atoms, 120 k-points): 10 s on 16 vCPUs (Intel Xeon).", "r²SCAN+rVV10 single point (12 atoms, 120 k-points): 12 s on 16 vCPUs (Intel Xeon).", "Together these used 5.9 vCPU-minutes."]}}